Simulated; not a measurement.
{"formula": "Ca6Au5Sn", "space_group": "Immm", "property": "orbital make-up of the electronic states", "method": {"name": "r²SCAN, with Löwdin's projections of the states", "program": "our DFT code", "known_error": "In our tests on 61 crystals, our DFT code and VASP agreed within 0.05 eV on a centre and 1 point on a share nine times in ten, but another choice of orbitals often changes a share by 10 to 60% of itself, and typically moves a centre by 0.1 eV, or by 0.3 for an early metal's d and 0.7 for a metal's p."}, "notes": ["Our DFT code projects the states on free atoms' orbitals, made orthogonal by Löwdin's method, and our own script averages over energy, so counts and shares are approximate.", "A shell's centre is the mean energy of the middle 80% of its filled states, over all its element's atoms, and its marks are the means around their 10% and 90% points. Its count includes its share of the bonds, so a formally empty shell has one too.", "Energies are from the Fermi level, and states are counted down to −12 eV, or −17 for Sn 5s and Sn 5p. A shell may have gaps between its marks, so its centre is a mean and needn't be a level. Weight in a distant band can pull a mark far out, and the centre too.", "Densities of states are of both spins, and are converged to about 5%, except beside narrow peaks and in dips. Those at the Fermi level are averaged over about 0.1 eV, so beside a steep edge they take in its tail.", "The empty d shell of Ca is projected on for the shares, and not for the counts.", "The d shell of Ca is wide enough to take in part of the neighbours' states, so its weight at the Fermi level can be too high.", "These states are calculated without spin–orbit coupling, which would split Au 5d and Sn 5p."], "caution": "Some of these results are doubtful; see the notes after them.", "structure": {"cell": {"a": 5.074, "b": 7.469, "c": 15.368}, "sites": [["Ca", "4g", 0, 0.2399, 0], ["Ca", "8l", 0, 0.2539, 0.3306], ["Au", "2b", 0, 0.5, 0.5], ["Au", "4i", 0, 0, 0.1672], ["Au", "4j", 0.5, 0, 0.337], ["Sn", "2c", 0.5, 0.5, 0]], "relaxed_in": "r²SCAN", "starting_structure": "a calculated one from the Alexandria database"}, "values": {"filled_shells": {"Au 5d": {"electrons_per_atom": 9.8, "centre_eV": -4.59, "lower_mark_eV": -5.1, "upper_mark_eV": -4.0}, "Sn 5s": {"electrons_per_atom": 1.7, "centre_eV": -7.08, "lower_mark_eV": -7.9, "upper_mark_eV": -3.6}, "Sn 5p": {"electrons_per_atom": 4.1, "centre_eV": -1.6, "lower_mark_eV": -4.4, "upper_mark_eV": -0.4}}, "states_at_the_fermi_level_per_eV_per_atom": 0.5, "mean_states_per_eV_per_atom_in_ranges_from_the_fermi_level": {"−1.5 to 0 eV": 0.41, "−0.3 to 0 eV": 0.54, "0 to 0.3 eV": 0.5, "0 to 1.5 eV": 0.47}, "shares_at_the_fermi_level_percent": {"Ca 3d": 44, "Sn 5p": 8, "Au 5d": 4, "the rest": 43}, "states_at_the_fermi_level_per_eV_per_atom_of_its_element": {"Ca 3d": 0.45, "Au 5d": 0.048, "Sn 5s": 0.022, "Sn 5p": 0.51}}, "ground_state": {"method": "r²SCAN", "program": "our DFT code", "energy_above_hull_meV_per_atom": 43, "magnetic_order": "none"}, "notes_on_the_results": {"notes": ["Within 1.5 eV of the Fermi level the density of states, per eV and atom and averaged over about 0.1 eV, is highest (0.57) at −0.20 eV. Within 1.5 eV of the Fermi level it is lowest (0.24) at the lower end of that range.", "The rest of the states lies in shells that aren't named, such as most elements' outer s, or in no orbital, as between the atoms. At the Fermi level it is so large that the named shells are a poor description. Most metals' empty p shells aren't projected on, so their neighbours' counts and shares take in part of that weight."]}, "run_times": {"this_property": ["Our DFT code, r²SCAN single point with density of states, 2 runs (12 atoms, 8×8×8 k-mesh, 14×14×14 k-mesh for the density of states): 75 to 80 s each on 16 vCPUs (AMD EPYC).", "Of these, the runs added for the analysis of the shells (methods run: r²SCAN) used 20 vCPU-minutes.", "Of these, the runs added for the analysis of the Fermi level (methods run: r²SCAN) used 21 vCPU-minutes.", "A calculation may also rest on runs that weren't added for it."]}}